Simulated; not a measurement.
{"series": "on α-cristobalite SiO₂(101) with 4.9 single silanols per nm²: first SiMe(NMe₂)₃ binds at O–H and loses NMe₂ as HNMe₂; and in this step HY replaces the grafted group's NMe₂ with Y, releasing HNMe₂", "what_changes": "the molecule HY", "about": "These values are gathered from the members' own records, and the series may have further members that aren't given here. A pair of members is compared in the methods that have both. The methods disagree on it if two put it in opposite orders, each by more than any stated margin, and it's otherwise too close to tell if one is within that margin. Signs are counted likewise. A percentage is null where the mean size is within the margin. Agreement between methods doesn't show that they're right.", "quantities": [{"quantity": "the adsorption energy, in eV", "methods_and_checks": ["Plane-wave PAW DFT on slabs in VASP 6.6.1, with no zero-point terms. A learned potential proposed the structures, r²SCAN+rVV10 converged them, and any other method is a single point on those. This sort of step missed our check against measurements. Against 4 measured apparent activation energies, of silanes with silica's OH and of water with Al–CH₃, with zero-point terms added, r²SCAN+rVV10 was off by 0.27 eV on average (31% of their mean size), and too low in 2. On the same structures the error was 0.26 eV (30%) in HSE06-D3(BJ), 0.28 eV (33%) in rev-vdW-DF2, 0.48 eV (56%) in RPBE. Of 5 differences over 0.3 eV between those cases, r²SCAN+rVV10 had the right sign in 3, and was off by 0.45 eV (55%) on average. One reference was measured in supercritical CO₂, and one is our slope through two measured rates. No barrier of a metal precursor, or on a nitride, was checked. As a rough test of energies, one molecule's ligand exchanges in r²SCAN+rVV10 released this share of a whole cycle's measured heat, which includes the film's condensation: 72% for Al₂O₃. These checks, and any counts of repeated searches, are from calculations in our DFT code, another code. On our DFT code's structures for 81 cases, VASP's barriers and energies differed from that code's by a mean 0.016 eV in r²SCAN+rVV10 (1.4% of their mean size), by 0.009 eV or less in HSE06-D3(BJ) and RPBE (under 1%), and by 0.031 eV in rev-vdW-DF2 (3%). In the 38 quickest of 64 cases that were repeated whole, r²SCAN+rVV10's values differed by a median 0.013 eV (1%). But three of those searches ended with another path or site, and had values up to fourfold, or 1.5 eV, apart. RPBE has no dispersion term, so can put a state that dispersion binds, as it does a large adsorbed molecule, far too high. The methods' agreement is therefore also counted without it. A value “on a cluster” is a hybrid's on the slab, corrected to the named method on a cluster that is cut from it, and so isn't independent of that hybrid's."], "members": [{"member": "H₂O", "note": "Its own record lists a doubt.", "r²SCAN+rVV10": -0.77, "CCSD(T) on a cluster": -0.72, "HSE06-D3(BJ)": -0.74, "rev-vdW-DF2": -0.7, "RPBE": -0.33, "ωB97M-V on a cluster": -0.72}, {"member": "NH₃", "note": "Its own record lists a doubt.", "r²SCAN+rVV10": -0.67, "CCSD(T) on a cluster": -0.66, "HSE06-D3(BJ)": -0.67, "rev-vdW-DF2": -0.63, "RPBE": -0.34, "ωB97M-V on a cluster": -0.66}], "agreement": {"margin": 0.03, "all methods but CCSD(T) on a cluster and RPBE and ωB97M-V on a cluster": {"on_each_member's_sign": {"agree": 2, "disagree": 0}, "on_each_pair's_order": {"agree": 1, "disagree": 0}}, "all methods": {"on_each_member's_sign": {"agree": 2, "disagree": 0}, "on_each_pair's_order": {"agree": 0, "disagree": 0, "too_close_to_tell": 1}}, "HSE06-D3(BJ) against r²SCAN+rVV10": {"on_each_member's_sign": {"agree": 2, "disagree": 0}, "on_each_pair's_order": {"agree": 1, "disagree": 0}, "mean_difference": 0.015, "mean_absolute_difference_as_percent_of_the_mean_size": 2.1, "mean_absolute_difference_in_changes_between_members_as_percent_of_their_mean_size": 30.0}, "rev-vdW-DF2 against r²SCAN+rVV10": {"on_each_member's_sign": {"agree": 2, "disagree": 0}, "on_each_pair's_order": {"agree": 1, "disagree": 0}, "mean_difference": 0.055, "mean_absolute_difference_as_percent_of_the_mean_size": 7.6, "mean_absolute_difference_in_changes_between_members_as_percent_of_their_mean_size": 30.0}, "CCSD(T) on a cluster against r²SCAN+rVV10": {"on_each_member's_sign": {"agree": 2, "disagree": 0}, "on_each_pair's_order": {"agree": 1, "disagree": 0}, "mean_difference": 0.03, "mean_absolute_difference_as_percent_of_the_mean_size": 4.2, "mean_absolute_difference_in_changes_between_members_as_percent_of_their_mean_size": 40.0}, "RPBE against r²SCAN+rVV10": {"on_each_member's_sign": {"agree": 2, "disagree": 0}, "on_each_pair's_order": {"agree": 0, "disagree": 0, "too_close_to_tell": 1}, "mean_difference": 0.385, "mean_absolute_difference_as_percent_of_the_mean_size": 53.5, "mean_absolute_difference_in_changes_between_members_as_percent_of_their_mean_size": 110.0}, "ωB97M-V on a cluster against r²SCAN+rVV10": {"on_each_member's_sign": {"agree": 2, "disagree": 0}, "on_each_pair's_order": {"agree": 1, "disagree": 0}, "mean_difference": 0.03, "mean_absolute_difference_as_percent_of_the_mean_size": 4.2, "mean_absolute_difference_in_changes_between_members_as_percent_of_their_mean_size": 40.0}}}, {"quantity": "the reaction energy, in eV", "methods_and_checks": ["Plane-wave PAW DFT on slabs in VASP 6.6.1, with no zero-point terms. A learned potential proposed the structures, r²SCAN+rVV10 converged them, and any other method is a single point on those. This sort of step missed our check against measurements. Against 4 measured apparent activation energies, of silanes with silica's OH and of water with Al–CH₃, with zero-point terms added, r²SCAN+rVV10 was off by 0.27 eV on average (31% of their mean size), and too low in 2. On the same structures the error was 0.26 eV (30%) in HSE06-D3(BJ), 0.28 eV (33%) in rev-vdW-DF2, 0.48 eV (56%) in RPBE. Of 5 differences over 0.3 eV between those cases, r²SCAN+rVV10 had the right sign in 3, and was off by 0.45 eV (55%) on average. One reference was measured in supercritical CO₂, and one is our slope through two measured rates. No barrier of a metal precursor, or on a nitride, was checked. As a rough test of energies, one molecule's ligand exchanges in r²SCAN+rVV10 released this share of a whole cycle's measured heat, which includes the film's condensation: 72% for Al₂O₃. These checks, and any counts of repeated searches, are from calculations in our DFT code, another code. On our DFT code's structures for 81 cases, VASP's barriers and energies differed from that code's by a mean 0.016 eV in r²SCAN+rVV10 (1.4% of their mean size), by 0.009 eV or less in HSE06-D3(BJ) and RPBE (under 1%), and by 0.031 eV in rev-vdW-DF2 (3%). In the 38 quickest of 64 cases that were repeated whole, r²SCAN+rVV10's values differed by a median 0.013 eV (1%). But three of those searches ended with another path or site, and had values up to fourfold, or 1.5 eV, apart. RPBE has no dispersion term, so can put a state that dispersion binds, as it does a large adsorbed molecule, far too high. The methods' agreement is therefore also counted without it. A value “on a cluster” is a hybrid's on the slab, corrected to the named method on a cluster that is cut from it, and so isn't independent of that hybrid's."], "members": [{"member": "H₂O", "note": "Its own record lists a doubt.", "r²SCAN+rVV10": -0.63, "HSE06-D3(BJ)": -0.57, "rev-vdW-DF2": -0.53, "RPBE": -0.79}, {"member": "NH₃", "note": "Its own record lists a doubt.", "r²SCAN+rVV10": -0.09, "HSE06-D3(BJ)": -0.09, "rev-vdW-DF2": -0.04, "RPBE": -0.28}], "agreement": {"margin": 0.03, "all methods but RPBE": {"on_each_member's_sign": {"agree": 2, "disagree": 0}, "on_each_pair's_order": {"agree": 1, "disagree": 0}}, "all methods": {"on_each_member's_sign": {"agree": 2, "disagree": 0}, "on_each_pair's_order": {"agree": 1, "disagree": 0}}, "HSE06-D3(BJ) against r²SCAN+rVV10": {"on_each_member's_sign": {"agree": 2, "disagree": 0}, "on_each_pair's_order": {"agree": 1, "disagree": 0}, "mean_difference": 0.03, "mean_absolute_difference_as_percent_of_the_mean_size": 8.3, "mean_absolute_difference_in_changes_between_members_as_percent_of_their_mean_size": 11.1}, "rev-vdW-DF2 against r²SCAN+rVV10": {"on_each_member's_sign": {"agree": 2, "disagree": 0}, "on_each_pair's_order": {"agree": 1, "disagree": 0}, "mean_difference": 0.075, "mean_absolute_difference_as_percent_of_the_mean_size": 20.8, "mean_absolute_difference_in_changes_between_members_as_percent_of_their_mean_size": 9.3}, "RPBE against r²SCAN+rVV10": {"on_each_member's_sign": {"agree": 2, "disagree": 0}, "on_each_pair's_order": {"agree": 1, "disagree": 0}, "mean_difference": -0.175, "mean_absolute_difference_as_percent_of_the_mean_size": 48.6, "mean_absolute_difference_in_changes_between_members_as_percent_of_their_mean_size": 5.6}}}]}